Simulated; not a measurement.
{"material": "amorphous Mg₀.₈Sc₀.₂O₁.₁ on GaN", "family": "amorphous insulators on GaN and silicon carbide", "design": {"channel": "GaN", "host": "Mg", "guest": "Sc", "share": 0.2, "nitrogen": 0}, "what": "one cell of amorphous Mg₀.₈Sc₀.₂O₁.₁", "formula": "Mg48Sc12O66", "method": "Quenched from the melt with the learned potential PET-MAD, which also gave the vibrations, and relaxed with its cell in r²SCAN (our DFT code). The gap with vibrations is from one snapshot, so its difference from the gap at rest is noisy. A gap is at Γ. It passes over one filled level for every 20 anions, and up to as many empty ones that are spread over fewer than ten atoms. The optical permittivity is from r²SCAN in VASP.", "check_against_measurements": {"summary": "Barriers for holes were compared with 18 photoemission values from three groups, mostly of simple oxides on GaN. A change of insulator within one group's values was 0.63 eV off, against 1.03 eV for predicting no change, but among the metal oxides alone it was hardly better than predicting no change. Barriers for electrons failed the same check (1.6 eV off, no better than no change), and oxynitrides, the interface's own dipole and the other properties are unchecked.", "properties": {"barrier for holes": {"bar": "missed, with an error in a change of 0.63 eV, where 0.5 was allowed and predicting no change gives 1.03", "least_change_taken_as_resolved": "0.65 eV"}}, "failed": {"barrier for electrons": "an error in a change of 1.63 eV, against a bar of 0.50 and 1.60 for predicting no change"}}, "known_limit": "Against 12 measured cases on GaN and SiC, ten of this method's conduction edges were within about 0.8 eV, as often high as low. MgO's was about 3 eV too low, and that of an oxide of Al and Ti 1.5 eV too high. So a change in the barrier for electrons between insulators was no better than predicting none.", "caveats": ["By our own rule, a cell is partly crystallised if its cations' strongest Bragg peak is over half a perfect crystal's. Glassy ones have 0.15 to 0.4 of it, and some lie between.", "The hybrid's gaps of these glasses can miss those of real films by about 2 eV either way. Silica's is 9.9 eV against a measured 8.9 (Afanas'ev and Stesmans, 2000), and MgO's barriers on GaN are 2.3 eV for holes and 0.1 for electrons, against a measured 1.2 and 2.8 (Supardan and colleagues, 2019)."], "quench_ps": 14.1, "partly_crystallised": true, "density_g_cm3": 3.422, "optical_permittivity_zz": 3.235, "gap_ev": {"r2scan": 4.011, "hse06": 5.041, "dielectric_dependent_pbe0": 6.338, "dielectric_dependent_pbe0_with_vibrations": 6.104}, "cations": {"Mg": {"anions_around": 5.688, "median_bond_angstrom": 2.107}, "Sc": {"anions_around": 5.917, "median_bond_angstrom": 2.105}}, "largest_force_left_ev_angstrom": 0.017, "structure_from_learned_potential": {"lattice_angstrom": [[11.09, 0.0, 0.0], [0.0, 11.09, 0.0], [0.0, 0.0, 11.09]], "sites_fractional": [["Sc", 0.046, 0.3439, 0.9096], ["O", 0.4488, 0.4829, 0.2126], ["Mg", 0.5374, 0.4382, 0.8233], ["O", 0.8769, 0.272, 0.9578], ["Mg", 0.7322, 0.7848, 0.2335], ["Mg", 0.4044, 0.635, 0.314], ["Sc", 0.7665, 0.8467, 0.5012], ["Mg", 0.4691, 0.2221, 0.8838], ["Mg", 0.8973, 0.5764, 0.5933], ["O", 0.9499, 0.9759, 0.7287], ["O", 0.7141, 0.001, 0.601], ["O", 0.6367, 0.8078, 0.8141], ["Mg", 0.2142, 0.2133, 0.488], ["Mg", 0.8449, 0.0248, 0.3016], ["O", 0.305, 0.161, 0.8873], ["Mg", 0.7934, 0.893, 0.7799], ["O", 0.5692, 0.7084, 0.2739], ["Sc", 0.6183, 0.536, 0.1755], ["O", 0.125, 0.8394, 0.3114], ["Mg", 0.9383, 0.1819, 0.1049], ["O", 0.4031, 0.3754, 0.7245], ["O", 0.0155, 0.0898, 0.2629], ["O", 0.3279, 0.7478, 0.163], ["Mg", 0.1671, 0.0903, 0.9655], ["O", 0.3602, 0.8044, 0.4328], ["O", 0.9217, 0.408, 0.4807], ["Mg", 0.1918, 0.747, 0.4598], ["O", 0.5957, 0.2722, 0.5523], ["O", 0.7811, 0.1084, 0.1472], ["O", 0.2995, 0.6708, 0.8858], ["O", 0.752, 0.0427, 0.8906], ["Mg", 0.06, 0.5737, 0.8318], ["Mg", 0.2618, 0.8172, 0.0021], ["O", 0.2805, 0.3733, 0.4905], ["O", 0.6997, 0.4586, 0.3354], ["O", 0.0337, 0.6673, 0.5052], ["Mg", 0.3138, 0.526, 0.7678], ["Mg", 0.9387, 0.6791, 0.0702], ["O", 0.2607, 0.6323, 0.6256], ["O", 0.8607, 0.8027, 0.9394], ["O", 0.1785, 0.4304, 0.8244], ["O", 0.0936, 0.7771, 0.051], ["Mg", 0.0847, 0.9952, 0.4176], ["O", 0.8069, 0.1773, 0.406], ["Mg", 0.2905, 0.9027, 0.259], ["Sc", 0.117, 0.0474, 0.6931], ["O", 0.5946, 0.7754, 0.542], ["Sc", 0.0678, 0.4319, 0.1662], ["Mg", 0.7321, 0.3757, 0.5102], ["O", 0.0644, 0.2064, 0.7836], ["Mg", 0.37, 0.5431, 0.0465], ["O", 0.9869, 0.5038, 0.9935], ["Mg", 0.6361, 0.127, 0.4533], ["O", 0.4871, 0.021, 0.4849], ["Mg", 0.4513, 0.386, 0.5537], ["Mg", 0.0228, 0.8624, 0.8896], ["Sc", 0.9689, 0.315, 0.6402], ["Sc", 0.1874, 0.1715, 0.215], ["O", 0.5457, 0.1436, 0.0331], ["O", 0.6926, 0.9349, 0.3427], ["O", 0.5064, 0.6026, 0.7383], ["O", 0.2206, 0.5042, 0.1333], ["O", 0.2707, 0.123, 0.6358], ["Mg", 0.3588, 0.0049, 0.8166], ["Mg", 0.9978, 0.8105, 0.6245], ["O", 0.2372, 0.5944, 0.3603], ["O", 0.6299, 0.2951, 0.8407], ["Mg", 0.7056, 0.2135, 0.9793], ["Mg", 0.6717, 0.6731, 0.6856], ["O", 0.9997, 0.6002, 0.2335], ["O", 0.2166, 0.0059, 0.1216], ["O", 0.1258, 0.3207, 0.3083], ["Mg", 0.7011, 0.7343, 0.9781], ["Mg", 0.5832, 0.9871, 0.9271], ["O", 0.8, 0.6947, 0.3827], ["Mg", 0.9662, 0.2605, 0.3707], ["Mg", 0.2622, 0.2732, 0.759], ["Mg", 0.5527, 0.943, 0.6525], ["O", 0.5213, 0.0687, 0.7761], ["O", 0.5342, 0.6535, 0.0133], ["O", 0.3923, 0.8542, 0.6939], ["O", 0.4589, 0.9577, 0.238], ["Sc", 0.4876, 0.3008, 0.1273], ["O", 0.3467, 0.2495, 0.2337], ["O", 0.8978, 0.3511, 0.2111], ["Mg", 0.2262, 0.7798, 0.7369], ["Mg", 0.6471, 0.6025, 0.4362], ["O", 0.441, 0.3929, 0.9752], ["Mg", 0.6514, 0.187, 0.706], ["Mg", 0.1749, 0.5211, 0.5072], ["O", 0.6547, 0.8824, 0.0818], ["O", 0.2513, 0.0673, 0.3788], ["Sc", 0.4281, 0.6864, 0.5797], ["Mg", 0.7298, 0.2788, 0.2561], ["O", 0.1048, 0.2524, 0.0625], ["O", 0.1557, 0.8992, 0.5735], ["O", 0.9621, 0.4688, 0.726], ["O", 0.6666, 0.3675, 0.1046], ["O", 0.9917, 0.0243, 0.0005], ["O", 0.8315, 0.2152, 0.6778], ["O", 0.0613, 0.7348, 0.7725], ["O", 0.4243, 0.8905, 0.9555], ["Mg", 0.4223, 0.1163, 0.3292], ["Mg", 0.6108, 0.0458, 0.1764], ["Mg", 0.8183, 0.9566, 0.0374], ["O", 0.0426, 0.1607, 0.5272], ["Mg", 0.1723, 0.6645, 0.2032], ["O", 0.1868, 0.9425, 0.8418], ["Sc", 0.4691, 0.7391, 0.8595], ["O", 0.5779, 0.1872, 0.2871], ["O", 0.8281, 0.7572, 0.6493], ["O", 0.7706, 0.6138, 0.1003], ["O", 0.8902, 0.8593, 0.1982], ["O", 0.9236, 0.9284, 0.4592], ["Mg", 0.9668, 0.7488, 0.3482], ["Mg", 0.4901, 0.8115, 0.1175], ["O", 0.7228, 0.5358, 0.5867], ["Sc", 0.0522, 0.9262, 0.1517], ["Mg", 0.8699, 0.5134, 0.3265], ["Mg", 0.8713, 0.0809, 0.5632], ["Mg", 0.3233, 0.9719, 0.5399], ["Mg", 0.292, 0.4155, 0.3017], ["Mg", 0.8276, 0.4303, 0.0487], ["Mg", 0.8965, 0.1289, 0.8337], ["Sc", 0.5257, 0.8715, 0.3838], ["O", 0.4764, 0.5549, 0.4715]]}, "structure_after_r2scan": {"lattice_angstrom": [[11.621, 0.444, 0.074], [0.444, 10.634, 0.421], [0.074, 0.421, 10.881]], "sites_fractional": [["Sc", 0.0293, 0.3486, 0.889], ["O", 0.4513, 0.4848, 0.2176], ["Mg", 0.5374, 0.4441, 0.8214], ["O", 0.87, 0.2841, 0.9488], ["Mg", 0.7391, 0.7798, 0.2357], ["Mg", 0.4055, 0.6306, 0.3275], ["Sc", 0.7671, 0.8402, 0.503], ["Mg", 0.4587, 0.2303, 0.8715], ["Mg", 0.8892, 0.5717, 0.572], ["O", 0.9471, 0.9748, 0.724], ["O", 0.7139, 0.9967, 0.6042], ["O", 0.6411, 0.8128, 0.8154], ["Mg", 0.1998, 0.2101, 0.4722], ["Mg", 0.8446, 0.0212, 0.3003], ["O", 0.3002, 0.1728, 0.8752], ["Mg", 0.7938, 0.8935, 0.777], ["O", 0.5753, 0.707, 0.2832], ["Sc", 0.6145, 0.5406, 0.1788], ["O", 0.127, 0.8334, 0.3135], ["Mg", 0.9354, 0.1883, 0.102], ["O", 0.4063, 0.3769, 0.7319], ["O", 0.0119, 0.0903, 0.259], ["O", 0.3346, 0.7433, 0.1657], ["Mg", 0.1635, 0.103, 0.9479], ["O", 0.3653, 0.8019, 0.4322], ["O", 0.9164, 0.4048, 0.4689], ["Mg", 0.2003, 0.7422, 0.4704], ["O", 0.5977, 0.2649, 0.5531], ["O", 0.7784, 0.116, 0.1429], ["O", 0.3159, 0.676, 0.9006], ["O", 0.7472, 0.0516, 0.8806], ["Mg", 0.0411, 0.5777, 0.8091], ["Mg", 0.263, 0.8356, 0.0043], ["O", 0.2773, 0.3541, 0.5159], ["O", 0.7006, 0.4534, 0.3365], ["O", 0.0446, 0.656, 0.5185], ["Mg", 0.3103, 0.5038, 0.8252], ["Mg", 0.9428, 0.6855, 0.0735], ["O", 0.2732, 0.6364, 0.6344], ["O", 0.8631, 0.8045, 0.9409], ["O", 0.166, 0.4325, 0.7988], ["O", 0.098, 0.7785, 0.0554], ["Mg", 0.0812, 0.9896, 0.4153], ["O", 0.8034, 0.174, 0.4026], ["Mg", 0.2942, 0.9008, 0.2625], ["Sc", 0.1122, 0.0405, 0.6867], ["O", 0.6017, 0.7714, 0.5453], ["Sc", 0.069, 0.4358, 0.1532], ["Mg", 0.7367, 0.3567, 0.5197], ["O", 0.0535, 0.198, 0.7817], ["Mg", 0.3661, 0.5689, 0.0644], ["O", 0.9825, 0.5125, 0.9855], ["Mg", 0.6325, 0.1224, 0.4534], ["O", 0.4838, 0.021, 0.4844], ["Mg", 0.4547, 0.3753, 0.5585], ["Mg", 0.0229, 0.8662, 0.892], ["Sc", 0.9631, 0.3091, 0.6289], ["Sc", 0.1937, 0.1703, 0.2026], ["O", 0.544, 0.1524, 0.0317], ["O", 0.6902, 0.9361, 0.3418], ["O", 0.5267, 0.6114, 0.7477], ["O", 0.2186, 0.5056, 0.1367], ["O", 0.2617, 0.1116, 0.6322], ["Mg", 0.3565, 0.0157, 0.803], ["Mg", 0.9986, 0.8052, 0.6243], ["O", 0.245, 0.5875, 0.3723], ["O", 0.6243, 0.2933, 0.8353], ["Mg", 0.703, 0.2242, 0.9803], ["Mg", 0.6812, 0.6638, 0.6929], ["O", 0.0041, 0.5972, 0.2362], ["O", 0.2109, 0.0016, 0.1126], ["O", 0.1272, 0.3116, 0.3099], ["Mg", 0.7064, 0.7405, 0.9829], ["Mg", 0.5821, 0.9958, 0.9277], ["O", 0.8111, 0.6838, 0.3935], ["Mg", 0.9632, 0.2556, 0.361], ["Mg", 0.2665, 0.2803, 0.7217], ["Mg", 0.5538, 0.9404, 0.6548], ["O", 0.5161, 0.0732, 0.7704], ["O", 0.5498, 0.6621, 0.0252], ["O", 0.3957, 0.8551, 0.6956], ["O", 0.4574, 0.9616, 0.235], ["Sc", 0.4857, 0.3097, 0.1248], ["O", 0.3418, 0.2529, 0.2216], ["O", 0.8995, 0.3533, 0.2027], ["Mg", 0.2322, 0.7755, 0.7477], ["Mg", 0.6457, 0.594, 0.4434], ["O", 0.4266, 0.4196, 0.9686], ["Mg", 0.656, 0.1743, 0.7137], ["Mg", 0.1893, 0.5177, 0.538], ["O", 0.6579, 0.8878, 0.0838], ["O", 0.2495, 0.0598, 0.3705], ["Sc", 0.434, 0.6779, 0.5949], ["Mg", 0.7255, 0.2797, 0.2559], ["O", 0.0976, 0.2573, 0.0532], ["O", 0.1566, 0.8942, 0.5715], ["O", 0.953, 0.4601, 0.7245], ["O", 0.6649, 0.3774, 0.0957], ["O", 0.9825, 0.0303, 0.9936], ["O", 0.826, 0.2209, 0.6643], ["O", 0.073, 0.7427, 0.7781], ["O", 0.4267, 0.9004, 0.9563], ["Mg", 0.4225, 0.1182, 0.3276], ["Mg", 0.6139, 0.0475, 0.1792], ["Mg", 0.8176, 0.9609, 0.0368], ["O", 0.0383, 0.1523, 0.5214], ["Mg", 0.1728, 0.6672, 0.2119], ["O", 0.1894, 0.9437, 0.8452], ["Sc", 0.4765, 0.7462, 0.865], ["O", 0.5725, 0.1935, 0.2836], ["O", 0.8345, 0.7441, 0.6565], ["O", 0.7776, 0.6171, 0.1205], ["O", 0.8927, 0.8597, 0.1996], ["O", 0.9227, 0.9182, 0.4605], ["Mg", 0.9738, 0.7387, 0.3561], ["Mg", 0.4927, 0.8189, 0.1202], ["O", 0.7265, 0.5232, 0.5932], ["Sc", 0.0513, 0.9287, 0.1512], ["Mg", 0.8605, 0.5127, 0.3086], ["Mg", 0.8674, 0.0743, 0.5631], ["Mg", 0.3238, 0.9638, 0.5376], ["Mg", 0.282, 0.4172, 0.2995], ["Mg", 0.8265, 0.4393, 0.0465], ["Mg", 0.8928, 0.1305, 0.834], ["Sc", 0.5283, 0.8664, 0.3861], ["O", 0.4827, 0.5481, 0.482]]}, "run_times": ["r²SCAN and HSE06 on the channel's crystal in our DFT code (4 atoms): 11 s on 16 vCPUs (Intel Xeon).", "melt, quench and vibrations of the glass with PET-MAD, 6 runs (126 atoms): 2,825 to 3,053 s each on 4 vCPUs (AMD EPYC).", "r²SCAN relaxation of the glass in our DFT code, 6 runs (126 atoms): 140 to 353 s each on 16 vCPUs (AMD EPYC, Intel Xeon).", "levels of the glass in our DFT code, once with HSE06 and twice with dielectric-dependent PBE0, 6 runs (126 atoms): 405 to 973 s each on 16 vCPUs (AMD EPYC, Intel Xeon).", "melt and quench of the insulator on the channel with PET-MAD, 10 runs (303 atoms): 1,013 to 1,611 s each on 16 vCPUs (AMD EPYC, Intel Xeon).", "r²SCAN relaxation of the stack in our DFT code, 10 runs (393 atoms): 313 to 518 s each on 16 vCPUs (AMD EPYC, Intel Xeon)."]}